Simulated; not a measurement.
{"formula": "Ce2NiB10", "space_group": "Pbam", "property": "surface energy and work function", "of": {"face": "(1 0 0)", "terminations": ["B, with B at 0.17 Å and B at 0.71 Å beneath it as cut", "CeB2, with CeB2 at 0.62 Å beneath it as cut"]}, "method": {"name": "r²SCAN on a slab", "program": "dft"}, "notes": ["The slab's two sides differ, so its energy and stress are their means, and any pair of numbers is in the order of the terminations.", "The slab is bare and stoichiometric. A learned potential (PET-OMat) chose its cut and starting positions, from which r²SCAN relaxed it, with its middle held.", "The remaining notes are on the crystal's structure and ground state.", "r²SCAN leaves the 4f electron of trivalent Ce at the Fermi level, which can make an insulator a metal. A partly filled 4f shell has several states in r²SCAN, and a calculation can end in one that is up to 0.1 eV per atom above the lowest.", "r²SCAN can give a metal moments that are too large, or that the real one lacks, and can choose the wrong order."], "caution": "Some of these results are doubtful; see the notes after them.", "values": {"mean_surface_energy_J_per_m2": null, "work_function_eV": null}, "structure": {"cell": {"a": 5.604, "b": 11.15, "c": 4.168}, "sites": [["Ce", "4g", 0.1866, 0.3622, 0], ["Ni", "2b", 0, 0, 0.5], ["B", "4h", 0.031, 0.187, 0.5], ["B", "4h", 0.1266, 0.5407, 0.5], ["B", "4h", 0.1579, 0.6977, 0.5], ["B", "8i", 0.1993, 0.1135, 0.1996]], "relaxed_in": "r²SCAN", "starting_structure": "a measured one from the Crystallography Open Database", "slab": {"atoms": 52, "thickness_A": 11.2, "surface_cell": {"a": 4.17, "b": 11.15, "gamma": 90.0}}}, "ground_state": {"method": "r²SCAN", "program": "dft", "energy_above_hull_meV_per_atom": 0, "magnetic_order": "ferromagnetic"}, "notes_on_the_results": {"notes": ["Those differ slightly, which adds to the error of any difference between the runs, and can by itself fail a check.", "The slab, or the cell that it's set against, may not have kept the crystal's state of spins and orbitals. So its figures are unreliable, and none is given as a value.", "The cut breaks 43.0 Ce–B (2.87 to 3.00 Å), 17.2 B–B (1.75 to 1.78 Å), 8.6 Ni–B (2.10 to 2.14 Å), 6.5 Ce–Ce (3.72 to 3.76 Å) and 4.3 Ce–Ni (3.13 Å) bonds per nm², for the two new faces together."], "on_the_method": {"known_error": "None applies, since it gives no value."}}, "run_times": {"this_property": ["The learned potential PET-OMat, first guess at the structure, which DFT may not use (26 atoms): 8 s on 4 vCPUs (Intel Xeon).", "The learned potential PET-OMat, screening and relaxations of candidate slabs, 4 runs: from 84 s (at most 96 atoms, 1 face) to 5.5 min (at most 200 atoms, 8 faces) on 16 vCPUs (Intel Xeon), summing to 11 min.", "r²SCAN relaxation in a fixed cell (130 atoms, 16 k-points, spin-polarised, cell with vacuum, 5 steps): 7.6 min on 16 vCPUs (AMD EPYC).", "r²SCAN single point, 2 runs (spin-polarised): 3.5 min (26 atoms, 840 k-points) and 7.0 min (130 atoms, 30 k-points, cell with vacuum) on 16 vCPUs (AMD EPYC).", "r²SCAN relaxation in a fixed cell, stopped by an error (26 atoms, 63 k-points, spin-polarised, cell with vacuum): 5.1 min on 16 vCPUs (AMD EPYC).", "r²SCAN relaxation in a fixed cell, 3 runs (spin-polarised, cell with vacuum): from 13 min (26 atoms, 63 k-points, 6 steps) to 69 min (52 atoms, 36 k-points, 5 steps) on 32 vCPUs, summing to 2.4 h.", "r²SCAN single point, 2 runs (26 atoms, spin-polarised): 3.9 min (780 k-points) and 15 min (130 k-points, cell with vacuum) on 16 vCPUs (AMD EPYC).", "r²SCAN single point, 3 runs (spin-polarised): from 5.8 min (26 atoms, 780 k-points) to 66 min (52 atoms, 65 k-points, cell with vacuum) on 32 vCPUs, summing to 1.8 h.", "r²SCAN relaxation in a fixed cell, with its SCF unconverged, 2 runs (52 atoms, 36 k-points, spin-polarised, cell with vacuum): 15 to 18 min each on 16 vCPUs (AMD EPYC).", "r²SCAN single point, with its SCF unconverged, 2 runs (52 atoms, 65 k-points, spin-polarised, cell with vacuum): 24 to 28 min each on 16 vCPUs (AMD EPYC).", "Together these used 172 vCPU-hours.", "These runs were for 4 cuts of its faces together."]}}